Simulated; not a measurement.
{"formula": "Ti4CuInC2", "space_group": "P-6m2", "property": "Bader charges", "method": {"name": "r²SCAN, with Bader's analysis of the density", "program": "our DFT code", "known_error": "In our tests on over 100 crystals, our DFT code's and VASP's mean charges of an element differed by 0.01 e in the median, and by about 0.3 e at most, in perchlorates, where our DFT code's match a calculation with all the electrons."}, "notes": ["A Bader charge is not an oxidation state: in a salt it's usually smaller, and in an alloy it also counts how the atoms share the space.", "Our own script averages the atoms' charges, and gives any maximum of the density on a bond between two like atoms of a non-metal or metalloid to those atoms.", "Electrons between the atoms, as in an electride, count as an atom's unless the density has a maximum there."], "caution": "The crystal's structure or ground state is in some doubt; see the notes after the results.", "structure": {"cell": {"a": 3.081, "c": 13.594}, "sites": [["Ti", "2g", 0, 0, 0.3208], ["Ti", "2h", "1/3", "2/3", 0.1519], ["Cu", "1a", 0, 0, 0], ["In", "1d", "1/3", "2/3", 0.5], ["C", "2i", "2/3", "1/3", 0.2386]], "relaxed_in": "r²SCAN", "starting_structure": "a calculated one from the Open Quantum Materials Database"}, "values": {"mean_charges_e": {"Ti": 1.49, "Cu": -0.99, "In": -0.83, "C": -2.08}, "mean_basin_volumes_Å3": {"Ti": 10.0, "Cu": 20.1, "In": 25.2, "C": 13.3}}, "ground_state": {"method": "r²SCAN", "program": "our DFT code", "energy_above_hull_meV_per_atom": 90, "magnetic_order": "ferromagnetic", "kind_of_order_is_decided_in_this_method": false}, "notes_on_the_results": {"notes": ["The remaining notes are on the crystal's structure and ground state.", "The magnetic order is undecided, since a rougher run with opposed spins, which are slight within the atomic spheres, ended near or below parallel spins and wasn't followed up. DFT often gives a metal weak moments that the real one lacks, so this one's may not be real."]}, "run_times": {"this_property": ["Our DFT code, r²SCAN single point with Bader charges (8 atoms, 1,024 k-points, spin-polarised): 2.9 min on 4 vCPUs (Intel Xeon)."]}}